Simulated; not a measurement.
{"formula": "BaSrPtGa", "space_group": "R3m", "property": "optical response and colour of a metal", "method": {"name": "r²SCAN+rVV10", "program": "dft", "known_error": "In our tests on 21 metals, its reflectance near 633 nm missed the measured one by 4 percentage points in the median, but by 19 to 28 in copper, TiN and AuAl₂, and in an earlier test by 38 in VN."}, "notes": ["The spectrum is that of independent particles, without local fields or spin–orbit coupling. The free electrons' damping isn't calculated, but taken as 0.1 eV. The transitions between bands are smeared by 0.1 eV, and their lifetimes, which would smooth peaks and dips, are left out.", "A reflectance is a flat surface's at normal incidence, and the colour is that of its mirror reflection in daylight. They and ε are means over polarisations. The film is free-standing and has that mean ε, and the sunlight is AM1.5G. The sphere is far smaller than the wavelength, and a value for a range is a mean over photon energy. The dip is the lowest clear local minimum from 390 to 750 nm, and its place is only rough.", "These are the figures of the magnetic order that is given, and can change much with that order. The plasma energy and colour can be far off if the moments are false. Local fields would change ε most for light polarised perpendicular to its layers.", "The lowest plasmon is taken as the first energy at which ε₁ rises through zero with an ε₂ under 2, or under 5 if that zero is sharp. The strongest peak of energy loss can lie far higher."], "caution": "The crystal's structure or ground state is in some doubt; see the notes after the results.", "values": {"unscreened_plasma_energy_of_free_electrons_eV": 3.28, "least_unscreened_plasma_energy_over_polarisations_eV": 2.35, "polarisation_of_plasmon_and_onset": "across c", "lowest_plasmon_eV": 6.47, "interband_onset_eV": null, "reflectance_percent": {"450 nm": 47, "550 nm": 47, "633 nm": 55, "650 nm": 57}, "permittivity_at_633_nm": {"ε1": -5.7, "ε2": 7.3}, "dip_in_reflectance": {"wavelength_nm": 390, "reflectance_percent": 25}, "interband_ε2": {"0.5 eV": 52, "0.75 eV": 30, "1 eV": 24, "1.25 eV": 21, "1.5 eV": 13, "2 eV": 6.8, "3 eV": 3.0, "5 eV": 3.2}, "plasmonic_quality_−ε1/ε2_at_633_nm": 0.77, "colour_CIELAB": {"L*": 75, "a*": -2, "b*": 2, "C*": 3}, "sunlight_absorbed_by_an_opaque_piece_percent": 43, "daylight_through_a_10_nm_film_percent": 48, "width_of_hyperbolic_range_eV": 0.0, "absorption_of_a_small_sphere_in_water_um2_per_um3": {"400 to 700 nm": 41, "700 to 1350 nm": 9.3}, "mean_interband_ε2_from_800_to_2500_nm": 26}, "structure": {"cell": {"a": 4.434, "c": 25.066}, "sites": [["Ba", "3a", 0, 0, 0], ["Sr", "3a", 0, 0, 0.1655], ["Pt", "3a", 0, 0, 0.4195], ["Ga", "3a", 0, 0, 0.7534]], "relaxed_in": "r²SCAN+rVV10", "starting_structure": "a calculated one from the Alexandria database"}, "ground_state": {"method": "r²SCAN+rVV10", "program": "dft", "energy_above_hull_meV_per_atom": 37, "magnetic_order": "ferromagnetic", "kind_of_order_is_decided_in_this_method": false}, "notes_on_the_results": {"notes": ["The free electrons' plasma energy is 3.28 eV (3.7 across c and 2.3 along c). The plasmon is given for light polarised across c, where the crystal conducts best. That polarisation's ε₁ first rises through zero at 4.15 eV, but with an ε₂ of 3.7 that is too damped to count as a plasmon. With such a loss a zero counts only if its width is under a fifth of its energy, and this one's width is 2.41 eV. The lowest zero that is sharp, or has little loss, is the plasmon at 6.47 eV. By axis, the lowest plasmons are: 6.47 eV (a zero at 4.15 eV is too damped) across c and 4.72 eV (a zero at 0.43 eV is too damped) along c.", "Up to 8 eV, the mean ε₂ of the transitions between bands has a local peak of 4.8 at 4.3 eV. For light polarised across c, the ε₂ of the transitions between bands is already over 1 at 0.3 eV, the lowest energy that is looked at, so no onset is given. A clear window, in which it stays under 1 just above the plasmon, is looked for only where the plasmon lies under 5 eV.", "At 633 nm, by axis, ε is −7.9 + 9.0i across c and −1.2 + 4.1i along c. Depending on the polarisation, it reflects 64% across c and 36% along c, a contrast of 28 points.", "Between 0.5 and 5 eV, a small sphere of it in water absorbs with its most prominent peak at 2.87 eV, where its cross-section for each volume is 79 μm² per μm³ and ε is −2.9 + 2.8i for the polarisation that absorbs most. The sphere's plasmon needs ε₁ near −3.5 and a small ε₂.", "From 2.08 eV to 4.14 eV, ε₁ is negative for one polarisation and positive for another, and that is the widest of several such stretches. But to count as hyperbolic it has to be larger in size than ε₂ in both, and no such range is 0.05 eV wide. Within that stretch it comes nearest at 2.96 eV, where ε is −1.9 + 2.6i across c and 2.1 + 3.8i along c.", "The remaining notes are on the crystal's structure and ground state.", "The magnetic order is undecided, since no order with opposed spins was tried. DFT often gives a metal weak moments that the real one lacks, so this one's may not be real."]}, "run_times": {"this_property": ["r²SCAN+rVV10 single point with independent-particle optics (4 atoms, 1,728 k-points, 80 bands, k·p interpolation between the k-points, spin-polarised): 1.7 min on 16 vCPUs (AMD EPYC)."]}}